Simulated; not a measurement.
{"formula": "BaTe", "space_group": "Fm-3m", "property": "relaxed structure and ground state", "method": {"name": "PBEsol", "program": "VASP 6.6.1", "in_general": "The crystal is relaxed with density functional theory in VASP, a plane-wave PAW code, using PBEsol, a GGA functional, with spin. DFT starts from a learned potential's guess (PET-MAD or PET-OMat) where that lies near the starting structure, and from the starting structure too where the guess goes far. A few collinear magnetic orders are tried wherever a moment survives, and the relaxation keeps the starting symmetry unless such an order lowers it. All this is at 0 K, for perfectly ordered crystals, without zero-point energy, spin–orbit coupling, a Hubbard U or long-range dispersion forces. VASP gives the energies, forces and stresses, and our own optimiser moves the atoms and the cell, with the stress corrected for the finite cutoff.", "caveats": ["Spin–orbit coupling, which is left out, may narrow this gap. In our tests on 257 tellurides, pooled over methods from PBE and r²SCAN to hybrids and G₀W₀, it took 0.2 eV off the gap in the median, and up to 0.6."]}, "structure": {"cell": {"a": 6.945}, "sites": [["Ba", "4a", 0, 0, 0], ["Te", "4b", 0.5, 0.5, 0.5]], "relaxed_in": "PBEsol", "starting_structure": "a measured one from the Crystallography Open Database", "before_relaxation": {"space_group": "Fm-3m", "cell": {"a": 6.986}, "sites": [["Ba", "4a", 0, 0, 0], ["Te", "4b", 0.5, 0.5, 0.5]]}}, "values": {"volume_Å3_per_atom": 41.86, "density_g_per_cm3": 5.25, "formation_energy_eV_per_atom": -1.79, "band_gap_eV": 1.45, "least_direct_gap_eV": 1.81, "magnetic_order": "none"}, "measured": ["Measured at an unlisted temperature: a = 6.986 Å (Wyckoff, Crystal Structures, volume 1, 1963; COD 9008602). The relaxed volume is 1.8% smaller."], "notes_on_the_results": {"notes": ["Relaxed BaTe: space group Fm-3m, 2 atoms in the primitive cell, 41.86 Å³ per atom, 5.25 g/cm³", "Neighbours: Ba has 6 Te at 3.47 Å [BaTe₆ octahedron]. Te has 6 Ba at 3.47 Å.", "Formation energy: −1.790 eV per atom, from bcc Ba (space group Im-3m) and trigonal Te (space group P3_121).", "Magnetism: no moments survive from a start with parallel spins.", "Band gap (PBEsol): 1.45 eV, indirect, from Γ to X. The least direct gap is 1.81 eV, at X. Spin–orbit coupling, which is left out, may narrow this gap. In our tests on 257 tellurides, pooled over methods from PBE and r²SCAN to hybrids and G₀W₀, it took 0.2 eV off the gap in the median, and up to 0.6."]}, "run_times": {"this_calculation": ["VASP, PBEsol single point (2 atoms, 4×4×4 k-mesh, spin-polarised, light settings): 8 s on 16 vCPUs (AMD EPYC).", "The learned potential PET-OMat, finite-difference Hessian to precondition DFT's relaxation, 2 runs (2 atoms): 6 to 9 s each on 4 vCPUs (AMD EPYC).", "VASP, PBEsol relaxation, 2 runs (2 atoms): 17 s (6×6×6 k-mesh, 3 steps) and 22 s (4×4×4 k-mesh, 4 steps) on 16 vCPUs.", "VASP, PBEsol single point with band energies (2 atoms, 5×5×5 k-mesh, bands at 59 k-points): 13 s on 16 vCPUs (Intel Xeon).", "Together these used 17 vCPU-minutes."]}}